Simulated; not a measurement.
{"formula": "Ba8As3PI4", "space_group": "R-3m", "property": "relaxed structure and formation energy", "method": {"name": "r²SCAN+rVV10", "program": "dft"}, "notes": ["A learned potential took the relaxation's first steps, and DFT finished it. No distortion of lower symmetry was looked for, except any that an order of spins or orbitals brings, so the crystal may be unstable against one.", "The values with spin–orbit coupling rest on a further run, with no atom moved. All the others leave it out.", "The hull is built from a list of measured and predicted phases of these elements, in the same method. Most of those were relaxed by a learned potential and then loosely by DFT, which in a few left the potential's cell as it was.", "A label such as Ba1 counts that element's sites, in the structure's order.", "Our list of phases has no other structure of this formula, so none was compared.", "The gap in r²SCAN+rVV10 is typically 20 to 30% too narrow, by our tests."], "caution": "Some of these results are doubtful; see the notes after them.", "structure": {"cell": {"a": 9.581, "c": 24.705}, "sites": [["Ba", "6c", 0, 0, 0.2351], ["Ba", "18h", 0.165, 0.835, 0.568], ["As", "9d", 0.5, 0, 0.5], ["P", "3b", 0, 0, 0.5], ["I", "3a", 0, 0, 0], ["I", "9e", 0.5, 0, 0]], "relaxed_in": "r²SCAN+rVV10", "before_relaxation": {"source": "a calculated one from the Alexandria database", "space_group": "R-3m", "cell": {"a": 9.677, "c": 25.255}, "sites": [["Ba", "6c", 0, 0, 0.2347], ["Ba", "18h", 0.1644, 0.8356, 0.5672], ["As", "9d", 0.5, 0, 0.5], ["P", "3b", 0, 0, 0.5], ["I", "3a", 0, 0, 0], ["I", "9e", 0.5, 0, 0]]}}, "values": {"formation_energy_eV_per_atom": -1.744, "energy_above_hull_meV_per_atom": 1, "cohesive_energy_eV_per_atom": 4.02, "band_gap_eV": 1.4, "density_g_per_cm3": 4.72, "volume_Å3_per_atom": 40.92, "magnetic_order": "none", "formation_energy_with_spin_orbit_eV_per_atom": -1.738, "band_gap_with_spin_orbit_eV": 1.35, "dimensions_of_bonding": 3, "is_polar": false, "nearest_neighbours_Å": {"Ba–P": 3.21, "Ba–As": 3.24, "Ba–I": 3.68}, "neighbours": {"Ba1": "3 As at 3.24 Å and 3 I at 3.68 Å [BaAs₃I₃ octahedron, angles 81 to 95°]", "Ba2": "1 P at 3.21 Å, 2 As at 3.25 Å and 3 I (2 at 3.68 and 1 at 3.71 Å) [BaPAs₂I₃ octahedron, angles 81 to 96°]", "As": "6 Ba (2 at 3.24 and 4 at 3.25 Å)", "P": "6 Ba at 3.21 Å", "I1": "6 Ba at 3.71 Å", "I2": "6 Ba at 3.68 Å"}, "lowest_mixture_of_other_formulas": [{"formula": "Ba2AsI", "space_group": "R-3m", "share_of_atoms": 0.75, "formation_energy_eV_per_atom": -1.756, "structure_is_by_analogy": true}, {"formula": "Ba2PI", "space_group": "R-3m", "share_of_atoms": 0.25, "formation_energy_eV_per_atom": -1.711, "structure_is_by_analogy": true}], "energy_above_that_mixture_meV_per_atom": 1}, "notes_on_the_results": {"notes": ["Through its 3 As and 3 I, Ba1 shares edges with 12 Ba, and corners with 6 Ba (Ba–As/I–Ba 180°). Through its 2 As, 1 P and 3 I, Ba2 shares edges with 12 Ba, and corners with 6 Ba (Ba–P/As/I–Ba 180°).", "The formation energy is relative to bcc Ba, grey As, black P (measured enthalpies usually start from red P or else from white P, which lies higher) and solid I₂.", "No moments survive from a start with parallel spins.", "Whether the band gap is direct is left open, since the calculated cell is nearly 4 copies of a smaller one, whose bands it folds together."], "on_the_method": {"known_error": "On compounds with a large volume per atom in our tests, it missed measured formation enthalpies by 0.06 eV per atom and volumes by 1.7% on average. Its competing phases and elements may have used any of our builds. Put on one zero, their energies agreed within 0.13 meV per atom in nine of ten, but about one magnetic run in fifty ended in another state."}}, "run_times": {"relaxation_and_ground_state": ["The learned potential PET-MAD, first guess at the structure, which DFT may not use (16 atoms): 8 s on 4 vCPUs (AMD EPYC).", "r²SCAN+rVV10 single point, 2 runs (16 atoms): 13 s (2×2×2 k-mesh) and 31 s (16 k-points, spin-polarised) on 4 vCPUs (Intel Xeon).", "r²SCAN+rVV10 relaxation, 2 runs (16 atoms): 14 s (16 k-points, 5 steps) and 14 s (4×4×4 k-mesh, 2 steps) on 16 vCPUs (Intel Xeon).", "r²SCAN+rVV10 single point with band energies (16 atoms, 16 k-points, bands at 26 k-points): 15 s on 16 vCPUs (Intel Xeon).", "r²SCAN+rVV10 single point with band energies (16 atoms, 16 k-points, bands at 3 k-points): 19 s on 4 vCPUs (Intel Xeon).", "r²SCAN+rVV10+SOC single point with band energies (16 atoms, 2×2×2 k-mesh, bands at 9 k-points): 25 s on 16 vCPUs (Intel Xeon).", "Together these used 23 vCPU-minutes."]}}